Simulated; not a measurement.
{"film": "amorphous Ga₂O₃", "defect": "an oxygen vacancy", "method": "Plane-wave PAW DFT in VASP 6.6.1, with the potentials In_d, Ga_d_GW, Zn, O and H, at 450 eV, in a periodic amorphous cell of about 72 metal atoms, made self-consistent at the one k-point (¼, ¼, ¼). Each run begins with a rough one in PBEsol, which in a charged cell gives a BRMIX warning, as it starts from neutral atoms. Every run is a single point at a structure that r²SCAN relaxed in our DFT code, in a cell that a learned potential had quenched. A defect's structure is a minimum from a search about one site. It needn't be the lowest there, nor its charge the stable one. The cell has one defect for about 100 O, and a uniform background cancels any charge. Its O are matched to the perfect film's by the least movement, which also names any vacant site, and a distance from the defect is from the nearest of that site and its H. The O K edge is the absorption of X-rays by one O's 1s electron, in the dipole approximation, as the mean of three polarisations. The cell is made self-consistent, without spin, with a whole 1s electron or half of one taken from that O and from the cell, in the meta-GGA r²SCAN or LAK. With that density held, the empty levels are found at four special k-points. A line's energy is its level, plus the cost in total energy of the whole hole in the same functional, plus one constant for each method, which puts crystalline ZnO's highest peak at 537.6 eV, the median of seven published spectra, which span 1.1 eV. Lines are Gaussians, 1 eV wide at half height, and there are no vibrations or excitations of a second electron. Everything is for 528 to 548 eV. The edge is where the cross-section first reaches 0.25 Mb, the mean energy is weighted by it, and a peak is a maximum that stands out by 3% of the highest. An initial-state shift is the depth of r²SCAN's 1s level with no hole, less the mean in the perfect cell. For that, the levels of the half of the atoms that lie furthest from the defect are aligned with the perfect cell's. The O is the hydroxyl's, or at a vacancy the one within 4 Å whose level the vacancy changes most, up or down. It's compared with the O at the same site of the perfect film. A film's spectrum would be the mean over all its O. The initial-state shifts aren't corrected for the charged defect's periodic images or background. In, Ga and Zn count as bonded to O within 2.65, 2.35 and 2.5 Å, and to H within 2.45, 2.2 and 2.25, and H to O within 1.3.", "film's_making": "The film is modelled by 8 cubic, periodic and stoichiometric cells of 180 atoms, with no surface and no hydrogen of their own. A learned potential cooled each from a melt, at 10 K/ps from 1,900 to 700 K, at no pressure. r²SCAN relaxed the cells to zero pressure, though a cube keeps a shear stress of about 1 GPa, and aged them: it put a vacancy (neutral, and +2) or a proton at each O, or a hydride beside each metal atom, relaxed, undid that and relaxed again, and kept any form that was over 0.04 eV lower with no O–O or metal–metal bond. A wider search can still find lower ones. A sputtered or ALD film isn't made so, and its structure may differ.", "known_errors": "At three sites in r²SCAN with a whole hole, a 3×3×3 mesh in place of the four k-points changed the cross-section by 1% on average, and moved the edge and peaks by at most 0.1 eV, though a faint peak can come or go. No larger cell was tried, and no second code has repeated a spectrum.", "lab_check": "Six measured peaks of crystalline β-Ga₂O₃, In₂O₃ and Mg(OH)₂ were compared with our nearest ones. On the scale that we had fixed beforehand, from the highest peaks of ZnO and MgO, r²SCAN's with a whole hole were 1.0 eV off on average, or 30% of the peaks' spacing, which misses our bar of 15%. That matched different peaks of MgO, so after seeing the spectra we set the scale here on ZnO alone. On it the miss is 0.5 eV (15%) with a whole hole in either functional, which is no fresh test. Half a hole does as well on the oxides, but gives no separate first peak in the hydroxide. The heights weren't checked, and we found no measured spectrum of a film like these or of a defect.", "series": "O K edges: oxygen vacancies in amorphous Ga₂O₃", "cell": {"name": "cell 6, site 144", "atoms_with_no_defect": "Ga72 O108", "side_Å": 12.91, "film's_density_g/cm³": 5.26}, "charge": "+2", "metals_about_the_vacant_site_in_the_perfect_film": "Ga3", "atoms_within_4_Å_of_the_defect_or_described_below,_by_their_numbers_in_this_cell,_xyz_in_Å": "the vacant site: 0.00 0.00 0.00; Ga 8: -0.70 -1.13 0.80; O 113: -1.27 -0.59 -0.92; O 166: 1.10 -0.89 0.92; Ga 37: -0.01 0.37 -1.99; Ga 17: 1.93 0.67 0.50; O 89: 1.55 0.99 -1.26; O 128: -1.83 -0.44 2.03; O 77: 1.28 1.95 1.75; O 121: -0.66 3.07 -0.34; O 79: -1.01 -2.99 1.14; O 170: -0.28 -0.94 -3.26; O 176: 0.86 -2.99 -1.51; O 160: -0.75 1.88 -2.81; Ga 0: 0.18 3.34 1.27; Ga 44: -2.14 -1.29 -2.60; O 147: 3.61 0.33 1.16; O 93: -3.78 0.93 -0.10; Ga 47: -0.20 -3.88 -0.29; Ga 9: 1.28 1.28 3.50", "about_this_form": ["A wider search in r²SCAN has since found a lower form at this site and charge.", "The perfect film here is a lower form of the cell, to which the search for this defect led.", "The film doesn't go back once this defect is undone, so its changes include a lasting rearrangement."], "O": "atom 113", "is": "the most changed O within 4 Å", "neighbours_(and_how_many_O_each_metal_has)": "Ga at 1.89 Å (4 O), Ga at 1.91 Å (4 O), Ga at 2.01 Å (5 O)", "from_the_defect_Å": 1.68, "in_the_perfect_film": "Ga at 1.82 Å (4 O), Ga at 1.86 Å (5 O), Ga at 2.16 Å (5 O)", "moved_from_there_Å": 1.44, "initial-state_shift_in_r²SCAN_eV": 0.22, "of_which_the_change_from_the_perfect_film_eV": 0.78, "absorption_in_the_perfect_film": {"cross-section_in_Mb_at_every_0.5_eV_from_528_eV": {"r²SCAN, whole hole": "0.00 0.00 0.00 0.00 0.00 0.00 0.02 0.08 0.21 0.44 0.62 0.70 0.85 0.97 0.87 0.84 0.85 0.82 0.77 0.70 0.68 0.69 0.74 0.78 0.74 0.64 0.57 0.51 0.48 0.44 0.37 0.31 0.33 0.35 0.35 0.32 0.31 0.35 0.42 0.46 0.47", "r²SCAN, half a hole": "0.00 0.00 0.00 0.00 0.00 0.01 0.04 0.10 0.22 0.36 0.45 0.56 0.76 0.92 0.92 0.91 0.91 0.89 0.82 0.79 0.81 0.88 0.92 0.94 0.93 0.90 0.80 0.71 0.65 0.56 0.46 0.42 0.43 0.42 0.38 0.35 0.36 0.41 0.48 0.52 0.52", "LAK, whole hole": "0.00 0.00 0.00 0.00 0.00 0.00 0.03 0.09 0.25 0.46 0.61 0.68 0.82 0.93 0.84 0.85 0.91 0.88 0.74 0.61 0.60 0.63 0.68 0.72 0.69 0.61 0.55 0.51 0.48 0.44 0.37 0.31 0.33 0.34 0.33 0.32 0.32 0.37 0.43 0.46 0.45"}, "peaks_in_eV_(and_Mb)": {"r²SCAN, whole hole": "534.5 (0.97), 539.5 (0.78), 544.6 (0.35)", "r²SCAN, half a hole": "534.7 (0.93), 539.5 (0.94)", "LAK, whole hole": "534.4 (0.93), 536.1 (0.91), 539.5 (0.72)"}, "edge_eV": {"r²SCAN, whole hole": 532.09, "r²SCAN, half a hole": 532.1, "LAK, whole hole": 532.01}, "mean_energy_eV": {"r²SCAN, whole hole": 538.82, "r²SCAN, half a hole": 539.22, "LAK, whole hole": 538.81}}, "absorption_with_the_defect": {"cross-section_in_Mb_at_every_0.5_eV_from_528_eV": {"r²SCAN, whole hole": "0.00 0.00 0.00 0.00 0.00 0.00 0.00 0.02 0.07 0.24 0.64 1.03 1.17 1.17 1.14 1.04 1.03 1.02 0.94 0.74 0.59 0.53 0.49 0.44 0.44 0.49 0.53 0.47 0.42 0.40 0.36 0.33 0.31 0.29 0.29 0.31 0.35 0.38 0.38 0.38 0.36", "r²SCAN, half a hole": "0.00 0.00 0.00 0.00 0.00 0.00 0.01 0.03 0.10 0.25 0.44 0.60 0.75 1.00 1.19 1.24 1.26 1.35 1.30 1.10 0.88 0.77 0.69 0.60 0.57 0.61 0.64 0.61 0.58 0.51 0.46 0.42 0.37 0.33 0.33 0.37 0.42 0.43 0.45 0.42 0.40", "LAK, whole hole": "0.00 0.00 0.00 0.00 0.00 0.00 0.00 0.02 0.08 0.28 0.68 1.02 1.13 1.18 1.15 1.05 1.03 0.98 0.90 0.70 0.53 0.47 0.46 0.43 0.44 0.51 0.53 0.45 0.40 0.38 0.33 0.31 0.29 0.27 0.28 0.31 0.35 0.37 0.38 0.38 0.36"}, "peaks_in_eV_(and_Mb)": {"r²SCAN, whole hole": "534.1 (1.17), 540.9 (0.53)", "r²SCAN, half a hole": "536.6 (1.36), 540.9 (0.64), 546.9 (0.45)", "LAK, whole hole": "534.6 (1.18), 540.8 (0.54)"}, "edge_eV": {"r²SCAN, whole hole": 532.52, "r²SCAN, half a hole": 532.5, "LAK, whole hole": 532.46}, "mean_energy_eV": {"r²SCAN, whole hole": 538.4, "r²SCAN, half a hole": 538.84, "LAK, whole hole": 538.36}}, "change_from_the_perfect_film_eV": {"edge": {"r²SCAN, whole hole": 0.43, "r²SCAN, half a hole": 0.4, "LAK, whole hole": 0.45}, "mean energy": {"r²SCAN, whole hole": -0.41, "r²SCAN, half a hole": -0.38, "LAK, whole hole": -0.45}}, "run_times": ["r²SCAN ground state, with core levels and field gradients, in VASP, 2 runs (179 to 180 atoms): 417 to 766 s each on 16 vCPUs (AMD EPYC).", "r²SCAN single point with a core hole, and its absorption at that density, in VASP, 2 runs (179 to 180 atoms): 2,000 to 2,001 s each on 16 vCPUs (Intel Xeon).", "r²SCAN single point with half a core hole, and its absorption at that density, in VASP, 2 runs (179 to 180 atoms): 2,010 to 4,674 s each on 16 vCPUs (Intel Xeon).", "LAK single point with a core hole, and its absorption at that density, in VASP, 2 runs (179 to 180 atoms): 2,232 to 2,476 s each on 16 vCPUs (AMD EPYC).", "LAK ground state, with core levels and field gradients, in VASP, 2 runs (179 to 180 atoms): 679 to 720 s each on 16 vCPUs (AMD EPYC)."]}